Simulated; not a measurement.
{"formula": "SnSe5", "space_group": "C2/m", "property": "surface energy and band edges", "of": {"face": "(4 0 -1)", "terminations": ["Se, with Se at 0.41 Å and Se at 1.54 Å beneath it as cut", "Se, with Se at 1.54 Å beneath it as cut"]}, "method": {"name": "r²SCAN+rVV10 on a slab", "program": "dft"}, "notes": ["The cut isn't flat, but goes round some atoms.", "The cut breaks 5.9 Se–Se (2.66 to 2.67 Å) bonds per nm², for the two new faces together.", "The slab's two sides differ, so its energy and stress are their means, and any pair of numbers is in the order of the terminations.", "The slab is bare and stoichiometric. A learned potential (PET-OMat) chose its cut.", "The values leave out spin–orbit coupling."], "caution": "Some of these results are doubtful; see the notes after them.", "structure": {"cell": {"a": 12.601, "b": 3.793, "c": 6.462, "beta": 100.25}, "sites": [["Sn", "2a", 0, 0, 0], ["Se", "2d", 0, 0.5, 0.5], ["Se", "4i", 0.127, 0, 0.3845], ["Se", "4i", 0.372, 0, 0.1244]], "relaxed_in": "r²SCAN+rVV10", "starting_structure": "a calculated one from the Open Quantum Materials Database", "slab": {"atoms": 42, "thickness_A": 21.0, "surface_cell": {"a": 3.79, "b": 13.47, "gamma": 81.9}}}, "values": {"mean_surface_energy_J_per_m2": null, "ionisation_energy_eV": null, "electron_affinity_eV": null}, "ground_state": {"method": "r²SCAN+rVV10", "program": "dft", "energy_above_hull_meV_per_atom": 102, "magnetic_order": "none"}, "notes_on_the_results": {"notes": ["As cut, the slab seems to have an electric field inside, from a polar cut or from charge that passes between its sides, and it wasn't relaxed. Another termination of this face needn't have one. Such a field tilts a slab's levels, and makes its energy depend on its thickness. So its figures are unreliable, and none is given as a value.", "The remaining notes are on the crystal's structure and ground state.", "The crystal's relaxation began in space group P-1 with 6 atoms in the primitive cell, and ended within 0.03 Å of the higher symmetry of space group C2/m.", "In r²SCAN+rVV10, a gap as narrow as this crystal's is often half the real one, or less."], "on_the_method": {"known_error": "None applies, since it gives no value."}}, "run_times": {"this_property": ["The learned potential PET-OMat, first guess at the structure, which DFT may not use (6 atoms): 8 s on 4 vCPUs (Intel Xeon).", "The learned potential PET-OMat, screening and relaxations of candidate slabs, 3 runs (at most 128 atoms): from 66 s (1 face) to 3.2 min (15 faces) on 16 vCPUs (AMD EPYC), summing to 6.3 min.", "r²SCAN+rVV10 relaxation in a fixed cell, 6 runs (cell with vacuum): from 20 s (24 atoms, 24 k-points, 2 steps) to 2.9 min (42 atoms, 12 k-points, 14 steps) on 16 vCPUs, summing to 6.7 min.", "r²SCAN+rVV10 single point, 17 runs: from 7 s (6 atoms, 240 k-points) to 2.7 min (42 atoms, 75 k-points, cell with vacuum) on 16 vCPUs, summing to 14 min.", "r²SCAN+rVV10 single point with band energies, 3 runs (cell with vacuum): from 48 s (24 atoms, 40 k-points, bands at 35 k-points) to 2.0 min (42 atoms, 24 k-points, bands at 26 k-points) on 16 vCPUs (AMD EPYC), summing to 3.7 min.", "r²SCAN+rVV10 single point with band energies, 2 runs (6 atoms, bands at 1 k-point): 10 s (96 k-points) and 12 s (128 k-points) on 4 vCPUs (AMD EPYC).", "HSE06 single point with band energies (6 atoms, 96 k-points, bands at 10 k-points): 26 s on 16 vCPUs (AMD EPYC).", "HSE06 single point, 3 runs (cell with vacuum): from 61 s (18 atoms, 15 k-points) to 3.9 min (30 atoms, 10 k-points) on 16 vCPUs (AMD EPYC), summing to 6.0 min.", "Together these used 9.9 vCPU-hours.", "These runs were for 4 cuts of its faces together."]}}